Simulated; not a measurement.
{"fragment": "SiH2CH3", "formula": "SiCH5", "covered_by": "I*, 8 in the cell, or 5.2 a nm²", "face": "NbSi₂(10-12)", "about": "Part of a network of reactions for the thermal atomic layer deposition of NbSi2 on itself. The slab was cut from the crystal at rev-vdW-DF2's lattice (a = 4.810, c = 6.607 Å), and is 7.6 Å thick, with its lowest 52% of atoms held and Si outermost. In rev-vdW-DF2 it had the lowest surface energy, by only 1 to 3%, of 24 endings of 6 low-index faces that aren't polar, each in its smallest cell, at chemical potentials midway between those of the film's equilibria with its two neighbouring solids. In rev-vdW-DF2's tests of this slab with Cl, CO and an adatom, a finer k-mesh than the energies' moved an energy of adsorption by up to 0.006 eV (0.5%), a wider cell (where the site was the same) by 0.01 eV (1.0%), and more held layers by 0.03 eV (2.5%), where the percentages are of those energies' mean size.", "method": "Plane-wave PAW DFT in our DFT code. rev-vdW-DF2 made the structures and vibrations, from starts that learned potentials proposed, and r²SCAN+rVV10, optB88-vdW and RPBE are single points on those structures. optB88-vdW is close kin to rev-vdW-DF2, so their agreement shows little. RPBE has no dispersion, so it binds large fragments too weakly, to the slab and to each other. A star marks what is adsorbed. Energies are electronic, with no zero-point energy unless they say so. PET-MAD ran with D3 dispersion. The slab is Nb27Si60, with its lowest 45 atoms held, in a cell of 1.53 nm² by 25 Å, with a dipole correction. Its k-mesh is 2×2 shifted for structures and 3×3 shifted for energies, which are extrapolated from a Gaussian smearing of 0.2 eV. Each energy had a search for lower electronic states. rev-vdW-DF2's also tested for a magnet, and the other methods have spin only where it found one. In a bond or a structure the slab's atoms are marked (s) and the layer's (l), and z is from the slab's highest atom under the layer alone. Atoms count as bonded within 1.22 times the sum of their covalent radii plus 0.1 Å, and hollows of different stacking aren't told apart. Wavenumbers are with the slab held still, so by the reduced mass the stretch of a bond to one of its atoms is too low, by up to about half where that atom is much the lighter. The layer is held still too, so the stretch of a heavy atom's bond to one of its light atoms can be several times too low. The layer's copies are spectators, and whatever the equation names is added to them. Every structure has that same count, which stay whole on the slab but are arranged anew, and its energy is taken against the layer alone, as its own search arranged it, which needn't be the lowest way. What is added can squeeze the spectators into the rest of a small cell, which can cost more than on a wide face at this coverage. Only a metal atom that is added, bare or in a complex, may bond to spectators, and not if one of its ligands is their like. Any other bond to one counts as another species, and so as another step. Whether such a layer would form, or last at a process's temperature, isn't tested here.", "the_layer_alone_in_rev-vdW-DF2": {"copies_by_their_bonds": {"I to 1 Nb and 1 Si": 6, "I to 1 Si": 2}}, "known_errors": ["Against 9 binding energies of H, O and small molecules on Ru, Rh and Ir, derived from measurements, the mean absolute error was 0.33 eV (29% of the mean size) in rev-vdW-DF2, 0.49 (43%) in r²SCAN+rVV10, 0.33 (29%) in optB88-vdW and 0.29 (25%) in RPBE. In rev-vdW-DF2, all of them were too strong. RPBE's error is mostly that of NH₃ and two alkanes, which it binds too weakly or not at all. In rev-vdW-DF2, 7 differences between them of over 0.2 eV (0.61 on average) were 25% off, and 100% had the right sign. So rev-vdW-DF2 missed our pass mark (0.2 eV and 25%, with differences under 50% off and 85% right in sign). Trends between faces are barely tested. No measured case had a halogen, a precursor or a large ligand, or was on Mo or a compound.", "That check is of clean faces. Among spectators only two values were checked, water's binding among O on Ru and CO's barrier to burning among O on Rh (with 0.44 of a layer, against the measured 0.5), and the mean absolute error was 0.18 eV (20% of the mean size) in rev-vdW-DF2, 0.33 (37%) in r²SCAN+rVV10, 0.18 (21%) in optB88-vdW and 0.27 (30%) in RPBE. These are too few for a pass.", "A lower arrangement may exist. A fragment that is no step's reactant has seldom had such a start.", "Of 161 random states and tops on covered faces, a search twice as long from another seed found one lower by over 0.1 eV for 29 (18%), by 1.12 eV at most, and only a higher one for 25. It found one for 1 of the 2 that had none.", "In 14 random cases with no spin in the narrower cells, VASP's r²SCAN+rVV10 gave the saddles' heights over their two ends within 0.008 eV of this program's on average (1.0% of their mean size), and 0.04 eV at worst."], "search": "The learned potential PET-MAD relaxed 118 starts, and then 64 changes to the lowest. Some were set aside, as it bonded to a spectator (18 starts); a spectator rose out of contact with the slab (2 starts). Another learned potential relaxed the lowest again. DFT relaxed 5 of the proposed structures.", "reaction": "CH4(g) + SiH4(g) → SiH2CH3* + 1.5 H2(g)", "its_energy_eV": {"covered": {"rev-vdW-DF2": -0.43, "r²SCAN+rVV10": -0.42, "optB88-vdW": -0.27, "RPBE": 0.47, "range": "0.90 eV, 226% of their mean size (0.16 eV without RPBE)", "signs": "differ, but only by RPBE's"}, "clean": {"rev-vdW-DF2": -0.85, "r²SCAN+rVV10": -0.88, "optB88-vdW": -0.64, "RPBE": -0.07}}, "rise_from_the_clean_face_eV": {"rev-vdW-DF2": 0.43, "r²SCAN+rVV10": 0.46, "optB88-vdW": 0.37, "RPBE": 0.55, "range": "0.18 eV, 40% of their mean size (0.09 eV without RPBE)", "signs": "agree"}, "in_rev-vdW-DF2": {"bonded": "Si to 2 Nb and 2 Si; H to 1 Nb (×2)", "bonded_on_the_clean_face": "Si to 2 Nb and 2 Si; H to 1 Nb (×2)", "bonds_to_the_slab_Å": {"Si5–Si(s)": [2.44, 2.64], "Si5–Nb(s)": [2.63, 2.73], "H6–Nb(s)": [1.9], "H7–Nb(s)": [1.87]}, "own_bonds_Å": {"C1–H2": 1.1, "C1–H3": 1.1, "C1–H4": 1.1, "C1–Si5": 1.88, "Si5–H6": 1.74, "Si5–H7": 1.74}, "bader_charge_e": -0.32, "bader_charges_e": {"C1": -0.71, "H2": 0.03, "H3": 0.03, "H4": 0.05, "Si5": 1.31, "H6": -0.53, "H7": -0.5}, "work_function_eV": {"the_layer_alone": 4.75, "with_it": 4.84}, "wavenumbers_cm-1": "124 172 198 207 215 266 585 597 681 759 771 1022 1050 1221 1380 1386 1441 1462 2941 3023 3050", "to_the_nearest_spectators_Å": ["H7–I(l) 3.02", "H4–I(l) 3.14", "H7–I(l) 3.46"], "structure_Å": "C1 0.00 0.00 2.33; H2 -0.51 -0.85 2.80; H3 1.06 0.01 2.63; H4 -0.47 0.93 2.67; Si5 -0.03 -0.16 0.46; H6 0.64 -1.76 0.55; H7 -1.65 -0.77 0.31; Nb(s) -1.85 -0.56 -1.54; Nb(s) 1.13 -1.74 -1.29; Si(s) -0.92 2.01 -0.75; Si(s) 1.98 0.78 -0.56; I(l) -3.61 -0.11 2.52; I(l) 0.37 3.95 2.48; I(l) -2.25 -4.01 1.37"}, "run_times": ["a search for a fragment's layers with the learned potential PET-MAD (103 atoms): 1,825 s on 16 vCPUs (AMD EPYC).", "anneals by molecular dynamics, and relaxations with a learned potential, and not DFT (95 atoms): 102 s on one shared H100.", "relaxations with a learned potential, and not DFT, 2 runs (95 to 102 atoms): 1 to 2 s each on one shared H100.", "rev-vdW-DF2 relaxation of a slab in our DFT code, 10 runs (95 to 102 atoms): 98 to 376 s each on 16 vCPUs (AMD EPYC, Intel Xeon).", "rev-vdW-DF2 single point on a slab in our DFT code, with a search for lower electronic states, 4 runs (95 to 102 atoms): 25 to 830 s each on 16 vCPUs (AMD EPYC, Intel Xeon).", "a search for a fragment's poses with the learned potential PET-MAD (94 atoms): 184 s on 16 vCPUs (AMD EPYC).", "a search for a fragment's poses among spectators with the learned potential PET-MAD (102 atoms): 463 s on 16 vCPUs (AMD EPYC).", "r²SCAN+rVV10 single point on a slab in our DFT code, with a search for lower electronic states, 2 runs (95 to 102 atoms): 155 to 170 s each on 16 vCPUs (AMD EPYC).", "optB88-vdW single point on a slab in our DFT code, with a search for lower electronic states, 2 runs (95 to 102 atoms): 76 to 185 s each on 16 vCPUs (AMD EPYC, Intel Xeon).", "RPBE single point on a slab in our DFT code, with a search for lower electronic states, 2 runs (95 to 102 atoms): 53 to 172 s each on 16 vCPUs (AMD EPYC, Intel Xeon).", "rev-vdW-DF2 force constants of an adsorbate by finite differences in our DFT code, 2 runs (102 atoms): 427 to 447 s each on 16 vCPUs (AMD EPYC, Intel Xeon)."]}